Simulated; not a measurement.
{"material": "amorphous SiO₂/largely crystalline HfO₂ with an oxide layer of 75% Ti and 25% Ge", "family": "dipole layers between amorphous silica and largely crystalline hafnia", "design": {"dopant": "Ti", "codopant": "Ge", "share": 25}, "added_cations_1e14_per_cm2": {"Ge": 1.81, "Ti": 5.44}, "method": "Learned potentials made this structure. NEP89 quenched the two films, and PET-MAD relaxed them, and then, with every mass set to 25 u, melted the middle of the stack at 5000 K, held it at 3200 K for 4.5 ps, cooled it to 1400 K in 9 ps and then to 100 K, and relaxed it. r²SCAN at 500 eV (PAW, Γ point, dipole correction) then relaxed it for up to 12 steps, towards 0.12 eV/Å. Atoms tagged 0 stayed where the potentials put them, and those tagged 2 moved as one body. The undoped stacks' and crystalline oxides' values were calculated beforehand in the DFT code, with the same PAW files. A threshold shift is the vacuum step of a blank, which is the same stack with a layer of HfO₂, less this stack's.", "check_against_measurements": "This method missed its check: for six elements, differences between mean shifts were 0.32 V off, where 0.25 was allowed and predicting no change gives 0.44. That supports a large change's direction, and not its size. The other quantities are unchecked. No measured shift was compared for Ge. Measured with Ti alone, in other stacks: about +0.25 V for 1 nm of its oxide (Maeng et al., Applied Physics Letters 96, 082905, 2010).", "limits": "There is no silicon channel, gate metal or fixed charge, and the layer was put at the interface by hand. The potentials have no explicit long-range electrostatics. PET-MAD's energies favour large dipoles more than r²SCAN's do, so it probably exaggerates differences between layers. The slab's free faces can set its gap. The melt's height is fixed by an assumed volume for each oxide, which the added thickness mostly repeats.", "note": "This is one small glass. Its step scatters from glass to glass by 0.6 to 1.2 V, depending on the layer, so only the mean of many is a prediction. A state's shares are as the DFT code divides it among the atoms, and another division would give other shares.", "zero_of_the_shifts": "The blank only adds HfO₂ to HfO₂, which should shift nothing, yet its vacuum step lies 0.26 ± 0.05 V from that of the stack with no layer, for an unknown cause. So the zero of these shifts is unsure by about that much, and those from the blank were mostly more negative than the measured ones. This layer's mean shift is negative from the blank and positive from the stack with no layer, so the calculation doesn't show which way it moves a threshold.", "threshold_shift_of_all_cells_V": {"mean": -0.078, "standard_error": 0.054, "cells": 124, "mean_from_the_stack_with_no_layer": 0.187}, "r2SCAN": {"vacuum_step_hafnia_less_silica_eV": -1.758, "slab_gap_eV": 3.45, "highest_filled_state_shares": {"O": 0.95, "Si": 0.0, "Hf": 0.04, "Ti": 0.0, "Ge": 0.01}, "lowest_empty_state_shares": {"O": 0.2, "Si": 0.0, "Hf": 0.02, "Ti": 0.78, "Ge": 0.0}, "threshold_shift_V": 0.732, "largest_force_left_eV_per_angstrom": 0.111, "dopants": {"Ge": {"effective_coordination_number": 3.9, "oxygen_bond_angstrom": 1.752, "share_of_its_oxygens_on_Si": 0.5, "share_of_its_oxygens_on_Hf": 0.5}, "Ti": {"effective_coordination_number": 4.68, "oxygen_bond_angstrom": 1.91, "share_of_its_oxygens_on_Si": 0.48, "share_of_its_oxygens_on_Hf": 0.61}}, "Si_O_Si_bridges": 40, "oxygens_on_one_Si": 17, "O_O_bonds": 0}, "structure_from_the_learned_potentials": {"cell_angstrom": [10.5, 10.5, 29.0], "elements": "O Si O Si O O O O O O Si O Si O O O O Si O Si O O O Si O O Si O O O O Si Si Si O O Si O Si O O O O O O O Si Si Si O Si O Si Si O Si O O O O Si O Si Si O O O O O O Si O O Hf O O O O O O O Hf O O Hf O O Hf Hf Hf Hf O O O O O Hf O O O O O Hf O Hf Hf Hf O Hf O Hf Hf O O O Hf O Hf Hf O O O O Hf O O O O O O Hf O O Hf O O Hf O O Hf Hf O O O O Ti O O Ti O O Ti O O Ge O Ti O O O Ge Ti O Ti O O O O", "tags": "100011000101101101011011100110011111000111001110001001111000010000000100112112122211122211122211212112212121122112112112212212222112221121122211111111111111111111111111", "positions_angstrom": [[1.367, 2.944, 10.351], [8.499, 0.38, 6.492], [6.005, 5.307, 8.085], [9.253, 5.872, 7.028], [5.035, 1.001, 16.415], [7.102, 3.615, 9.713], [2.183, 1.842, 8.273], [8.112, 10.235, 7.936], [0.698, 2.908, 6.353], [6.022, 9.098, 9.45], [9.8, 2.844, 7.2], [9.217, 5.487, 10.641], [0.983, 1.722, 9.382], [5.594, 0.103, 7.466], [2.652, 5.115, 11.314], [7.009, 1.014, 9.826], [1.512, 9.627, 7.942], [5.936, 9.508, 13.399], [10.091, 1.973, 8.536], [8.98, 6.937, 9.928], [4.61, 4.203, 10.068], [7.318, 10.379, 5.48], [5.829, 8.622, 12.055], [4.264, 5.377, 11.166], [5.046, 8.774, 14.56], [7.854, 5.862, 6.195], [1.434, 7.113, 6.178], [5.179, 0.435, 13.156], [2.419, 8.484, 9.954], [1.994, 0.681, 5.913], [9.397, 4.352, 7.566], [0.819, 9.75, 13.752], [7.352, 2.364, 10.691], [1.727, 3.812, 11.653], [0.299, 0.802, 13.579], [7.502, 7.305, 10.46], [5.011, 2.874, 6.278], [5.503, 6.865, 5.977], [4.252, 7.87, 5.985], [2.315, 9.602, 14.32], [0.874, 8.981, 12.334], [0.806, 0.359, 10.248], [9.069, 6.907, 8.291], [4.816, 9.271, 5.269], [10.041, 8.121, 10.249], [4.865, 6.774, 10.532], [9.271, 4.351, 11.815], [2.5, 8.381, 8.334], [2.096, 2.129, 6.669], [8.59, 2.023, 6.47], [6.035, 7.949, 10.616], [5.71, 4.23, 5.696], [5.738, 3.947, 8.961], [9.258, 4.413, 14.779], [8.594, 4.682, 13.248], [5.783, 1.915, 13.365], [0.326, 4.346, 12.243], [1.685, 7.072, 7.798], [0.053, 6.23, 6.06], [9.991, 10.393, 6.186], [1.025, 9.971, 6.412], [4.826, 5.196, 12.684], [6.66, 10.376, 8.648], [6.28, 5.552, 6.484], [3.852, 8.416, 7.452], [5.303, 1.534, 5.396], [3.381, 3.003, 6.244], [5.571, 2.79, 7.822], [1.128, 8.597, 5.583], [8.811, 2.831, 11.3], [5.718, 0.02, 5.843], [2.946, 6.941, 5.492], [10.258, 9.204, 17.54], [8.196, 9.421, 18.162], [6.522, 9.255, 21.911], [8.433, 0.667, 16.382], [6.226, 8.518, 18.606], [6.519, 4.009, 21.912], [5.315, 3.752, 16.297], [8.272, 3.682, 23.723], [8.272, 8.934, 23.724], [4.77, 5.123, 22.206], [1.345, 2.646, 19.873], [2.91, 0.534, 18.256], [1.597, 9.395, 18.406], [10.02, 9.257, 21.907], [1.278, 1.24, 23.671], [8.27, 10.372, 22.198], [6.835, 2.024, 16.482], [3.241, 1.924, 19.659], [8.854, 0.59, 14.476], [10.024, 1.282, 21.716], [4.772, 1.24, 23.67], [3.018, 4.01, 21.913], [6.322, 2.433, 11.937], [0.437, 4.487, 15.15], [4.772, 10.37, 22.198], [4.837, 0.324, 19.991], [1.269, 3.68, 23.731], [0.845, 0.086, 19.919], [7.49, 9.824, 13.726], [6.521, 6.533, 21.721], [3.02, 7.786, 23.302], [8.277, 5.41, 20.084], [3.02, 2.534, 23.298], [5.162, 4.214, 18.335], [10.021, 2.536, 23.299], [6.555, 5.79, 17.866], [2.831, 6.618, 19.539], [1.266, 8.934, 23.725], [1.271, 5.121, 22.205], [10.059, 6.382, 19.513], [6.678, 0.456, 18.059], [3.023, 1.287, 21.71], [8.076, 4.179, 15.943], [3.641, 2.41, 16.049], [4.767, 3.68, 23.726], [6.795, 6.806, 19.6], [4.742, 9.876, 18.159], [10.024, 4.005, 21.912], [8.264, 1.244, 23.668], [10.236, 6.363, 17.523], [1.277, 6.493, 23.674], [1.27, 10.373, 22.197], [8.145, 10.437, 20.064], [3.025, 6.536, 21.718], [3.019, 9.261, 21.916], [10.02, 6.532, 21.721], [8.273, 6.492, 23.676], [8.071, 7.921, 16.661], [6.913, 1.61, 19.698], [6.519, 1.283, 21.712], [4.772, 8.93, 23.724], [6.522, 7.784, 23.303], [3.463, 8.505, 19.186], [8.939, 2.279, 19.381], [10.021, 7.789, 23.3], [4.789, 5.708, 19.856], [6.108, 5.961, 15.018], [6.519, 2.535, 23.296], [8.273, 5.122, 22.203], [4.771, 6.49, 23.68], [5.018, 2.906, 19.936], [6.815, 3.047, 18.233], [1.792, 1.785, 15.6], [0.985, 2.667, 14.301], [3.305, 8.995, 16.82], [1.094, 7.81, 19.516], [1.976, 5.678, 16.001], [9.565, 2.676, 14.486], [1.302, 7.37, 15.629], [3.359, 8.375, 15.143], [10.08, 9.252, 14.727], [4.688, 2.86, 14.08], [10.427, 1.681, 19.964], [3.492, 6.453, 14.958], [9.947, 7.618, 16.149], [1.264, 5.371, 20.108], [9.103, 6.216, 15.144], [7.058, 1.85, 14.413], [0.896, 9.145, 10.624], [4.654, 4.925, 14.49], [2.941, 4.201, 15.254], [7.439, 6.029, 16.161], [2.189, 2.869, 12.886], [8.566, 7.85, 19.433], [2.774, 5.841, 17.654], [3.439, 3.126, 17.953]]}, "structure_after_r2SCAN": {"cell_angstrom": [10.5, 10.5, 29.0], "elements": "O Si O Si O O O O O O Si O Si O O O O Si O Si O O O Si O O Si O O O O Si Si Si O O Si O Si O O O O O O O Si Si Si O Si O Si Si O Si O O O O Si O Si Si O O O O O O Si O O Hf O O O O O O O Hf O O Hf O O Hf Hf Hf Hf O O O O O Hf O O O O O Hf O Hf Hf Hf O Hf O Hf Hf O O O Hf O Hf Hf O O O O Hf O O O O O O Hf O O Hf O O Hf O O Hf Hf O O O O Ti O O Ti O O Ti O O Ge O Ti O O O Ge Ti O Ti O O O O", "tags": "100011000101101101011011100110011111000111001110001001111000010000000100112112122211122211122211212112212121122112112112212212222112221121122211111111111111111111111111", "positions_angstrom": [[1.43, 2.979, 10.314], [8.499, 0.38, 6.492], [6.005, 5.307, 8.085], [9.253, 5.872, 7.028], [5.414, 1.13, 16.331], [7.145, 3.636, 9.65], [2.183, 1.842, 8.273], [8.112, 10.235, 7.936], [0.698, 2.908, 6.353], [6.066, 9.09, 9.448], [9.8, 2.844, 7.2], [9.343, 5.499, 10.597], [0.992, 1.744, 9.38], [5.594, 0.103, 7.466], [2.714, 5.222, 11.259], [7.024, 1.028, 9.813], [1.512, 9.627, 7.942], [6.198, 9.559, 13.355], [10.091, 1.973, 8.536], [9.042, 6.949, 9.919], [4.644, 4.21, 10.089], [7.318, 10.379, 5.48], [5.98, 8.634, 12.055], [4.335, 5.422, 11.154], [5.374, 8.86, 14.581], [7.854, 5.862, 6.195], [1.434, 7.113, 6.178], [5.43, 0.475, 13.11], [2.463, 8.494, 9.943], [1.994, 0.681, 5.913], [9.397, 4.352, 7.566], [1.116, 9.834, 13.646], [7.419, 2.397, 10.63], [1.85, 3.875, 11.579], [0.591, 0.881, 13.445], [7.564, 7.273, 10.461], [5.011, 2.874, 6.278], [5.503, 6.865, 5.977], [4.252, 7.87, 5.985], [2.637, 9.711, 14.148], [1.037, 8.979, 12.288], [0.82, 0.386, 10.253], [9.069, 6.907, 8.291], [4.816, 9.271, 5.269], [10.071, 8.161, 10.247], [4.924, 6.815, 10.528], [9.385, 4.356, 11.755], [2.5, 8.381, 8.334], [2.096, 2.129, 6.669], [8.59, 2.023, 6.47], [6.116, 7.952, 10.614], [5.71, 4.23, 5.696], [5.738, 3.947, 8.961], [9.569, 4.491, 14.662], [8.751, 4.719, 13.198], [5.98, 1.97, 13.321], [0.437, 4.324, 12.199], [1.685, 7.072, 7.798], [0.053, 6.23, 6.06], [9.991, 10.393, 6.186], [1.025, 9.971, 6.412], [4.947, 5.217, 12.64], [6.66, 10.376, 8.648], [6.28, 5.552, 6.484], [3.852, 8.416, 7.452], [5.303, 1.534, 5.396], [3.381, 3.003, 6.244], [5.571, 2.79, 7.822], [1.128, 8.597, 5.583], [8.895, 2.848, 11.229], [5.718, 0.02, 5.843], [2.946, 6.941, 5.492], [10.687, 9.345, 17.374], [8.639, 9.602, 17.991], [7.021, 9.458, 21.745], [8.796, 0.762, 16.214], [6.681, 8.691, 18.449], [7.018, 4.212, 21.746], [5.687, 3.852, 16.187], [8.771, 3.886, 23.557], [8.771, 9.137, 23.558], [5.269, 5.326, 22.04], [1.806, 2.845, 19.749], [3.358, 0.763, 18.074], [2.026, 9.581, 18.216], [10.519, 9.46, 21.742], [1.777, 1.443, 23.505], [8.769, 10.575, 22.032], [7.211, 2.188, 16.343], [3.694, 2.114, 19.517], [9.132, 0.673, 14.31], [10.523, 1.485, 21.551], [5.271, 1.443, 23.504], [3.517, 4.213, 21.747], [6.407, 2.528, 11.879], [0.746, 4.542, 15.006], [5.271, 10.574, 22.033], [5.308, 0.504, 19.82], [1.768, 3.884, 23.565], [1.325, 0.285, 19.753], [7.767, 9.873, 13.606], [7.02, 6.736, 21.555], [3.519, 7.99, 23.137], [8.769, 5.595, 19.917], [3.519, 2.737, 23.132], [5.611, 4.379, 18.214], [10.52, 2.739, 23.133], [6.984, 5.949, 17.716], [3.31, 6.837, 19.397], [1.765, 9.137, 23.559], [1.77, 5.324, 22.04], [10.546, 6.556, 19.326], [7.115, 0.63, 17.912], [3.522, 1.49, 21.545], [8.416, 4.308, 15.856], [3.945, 2.491, 16.034], [5.266, 3.884, 23.561], [7.277, 6.98, 19.428], [5.179, 10.05, 17.998], [10.523, 4.209, 21.746], [8.763, 1.447, 23.502], [10.784, 6.459, 17.327], [1.776, 6.696, 23.509], [1.768, 10.576, 22.032], [8.63, 10.61, 19.888], [3.524, 6.74, 21.552], [3.518, 9.464, 21.75], [10.519, 6.735, 21.555], [8.772, 6.695, 23.51], [8.496, 8.029, 16.522], [7.37, 1.782, 19.533], [7.018, 1.486, 21.546], [5.271, 9.133, 23.558], [7.021, 7.987, 23.137], [3.918, 8.725, 19.034], [9.395, 2.46, 19.232], [10.52, 7.992, 23.134], [5.264, 5.894, 19.716], [6.434, 6.066, 14.885], [7.018, 2.738, 23.13], [8.772, 5.325, 22.037], [5.27, 6.693, 23.514], [5.479, 3.088, 19.816], [7.256, 3.215, 18.089], [2.104, 1.898, 15.517], [1.253, 2.73, 14.207], [3.591, 9.176, 16.69], [1.557, 8.001, 19.339], [2.294, 5.811, 15.953], [9.832, 2.747, 14.398], [1.669, 7.508, 15.414], [3.64, 8.478, 15.04], [10.392, 9.358, 14.644], [4.896, 2.888, 14.08], [10.894, 1.869, 19.796], [3.819, 6.557, 14.885], [10.336, 7.737, 15.97], [1.754, 5.579, 19.953], [9.467, 6.316, 14.993], [7.33, 1.932, 14.277], [0.948, 9.169, 10.59], [4.936, 5.018, 14.461], [3.276, 4.33, 15.301], [7.795, 6.171, 15.995], [2.437, 2.997, 12.801], [9.044, 8.006, 19.232], [3.192, 6.07, 17.533], [3.847, 3.36, 17.883]]}, "run_times": ["melt and quench of 2 cells with the learned potential PET-MAD, 64 runs (168 atoms): 2,078 to 5,121 s each on 4 vCPUs (AMD EPYC, Intel Xeon).", "r²SCAN relaxation, 128 runs (168 atoms): 101 to 669 s each on 16 vCPUs (AMD EPYC, Intel Xeon).", "HSE06 single point, 4 runs (168 atoms): 376 to 597 s each on 16 vCPUs (AMD EPYC)."]}